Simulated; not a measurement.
{"material": "amorphous W₇₁Zr₂₉", "family": "amorphous metals", "design": {"base": "W", "second": "Zr", "second_percent": 29, "third": null, "third_percent": 0, "fourth": null, "fourth_percent": 0}, "nominal_atomic_percent": {"W": 71.0, "Zr": 29.0}, "method": "The learned potential PET-MAD-S 1.6 cooled 6 melts of about 100 atoms (starting temperature 2900 to 3200 K) at 23 to 25 K/ps, with its pressure corrected to DFT's, to 45% of their starting temperature, and then to 300 K in a few ps. r²SCAN then relaxed each glass's atoms and volume at 0 K. So fast a quench leaves more disorder than a real glass has, and the composition may really crystallise or unmix. VASP then calculated the cells in r²SCAN at one k-point, without spin. A cell counts as relaxed if no force is over 0.15 eV/Å. For the moduli, our DFT code relaxed the atoms of each cell further, to a tolerance of 0.01 eV/Å, in r²SCAN at one k-point, at VASP's volume and with spin treated as in VASP. In the cells that gave moduli, no atom moved by more than 0.03 Å. Our DFT code then relaxed the atoms again under each of six strains, at ±1%. A cell gives no moduli if an atom then moves by over 0.15 Å. The cells that stay elastic may be stiffer than the others. A standard error from two or three cells can be far too small. One k-point is coarse for a metal, so a finer mesh could move the moduli either way. The moduli are Voigt's averages, an upper bound. Neighbours are counted within the mean of their solid-angle shells, and their means are over the atoms. The mean bond length averages each kind of bond's median. The formation energy is from the elements' crystals and molecules, whose runs had their own cutoff and k-meshes, with no correction.", "check_against_measurements": {"summary": "Against measurements on amorphous metals, this method's mean error, and its root-mean-square error in a change, were: density 3% high and 9% (31 cases); Young's modulus 9% low and 17% (58 cases, and 2 with no value). Over amorphous materials of all sorts, they were 1% high and 2% for 50 bond lengths, and 1% high and 13% for 53 coordination numbers. No formation energy or thermal conductivity was compared. Magnetisations were compared almost only for alloys rich in Fe, Co and Ni. The spins start parallel, so a dilute alloy can keep a moment here and really be no ferromagnet, as Co₄₅Y₅₅ did, with 0.12 T. Moduli for which DFT relaxed the atoms under strain, as here, weren't compared with measurements. In those that were, a learned potential proposed how the atoms shift, which relaxes them less fully, and so gives stiffer values. So this record's method is probably further below measured moduli, on average, than that comparison shows.", "properties": {"density": {"bar": "missed, with an error in a change of 9%, against a bar of 5.5% and 80% for predicting no change", "least_change_taken_as_resolved": "10%"}, "Young's modulus": {"bar": "unchecked", "least_change_taken_as_resolved": "22%"}}}, "density_g_per_cm3": {"mean": 14.239, "standard_error": 0.019, "cells": 6}, "youngs_modulus_gpa": {"mean": 128.95, "standard_error": 3.714, "cells": 3}, "mean_coordination": {"mean": 12.71, "standard_error": 0.047, "cells": 6}, "mean_bond_length_angstrom": {"mean": 2.984, "standard_error": 0.002, "cells": 6}, "formation_energy_ev_per_atom": {"mean": 0.305, "standard_error": 0.008, "cells": 6}, "reuss_lower_bound_on_youngs_modulus_gpa": 124.105, "neighbours": {"W": {"W": {"number": 8.347, "median_distance_angstrom": 2.836}, "Zr": {"number": 3.939, "median_distance_angstrom": 3.089}}, "Zr": {"W": {"number": 9.644, "median_distance_angstrom": 3.089}, "Zr": {"number": 4.103, "median_distance_angstrom": 3.221}}}, "notes_on_the_results": {"remarks": ["Cell 2 gave no elastic constants. An atom moved by over 0.15 Å under a strain of 1%, which doesn't count as elastic.", "Cell 3 gave no elastic constants. An atom moved by over 0.15 Å under a strain of 1%, which doesn't count as elastic.", "Cell 5 gave no elastic constants. An atom moved by over 0.15 Å under a strain of 1%, which doesn't count as elastic."]}, "run_times": ["tight r²SCAN relaxation in our DFT code, 6 runs (100 atoms): 28 to 61 s each on 16 vCPUs (AMD EPYC, Intel Xeon).", "r²SCAN relaxations in our DFT code at a strain of each sign, 22 runs (100 atoms): 57 to 226 s each on 16 vCPUs (AMD EPYC, Intel Xeon)."]}